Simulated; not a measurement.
{"formula": "Rb2Be3S4", "space_group": "Ibam", "property": "refractive index and optical absorption", "method": {"name": "r²SCAN by independent particles, moved to HSE06's gap, without excitons, local fields, phonons or spin–orbit coupling", "program": "dft", "known_error": "In our tests on 54 crystals with direct gaps over 1.2 eV, it missed the refractive index measured below the gap by 3% on average, while Abbe numbers were about a quarter too high, and absorption near the edge was often only half the measured."}, "notes": ["Coordinates of k are in the reciprocal axes of the conventional cell.", "The remaining notes are on the crystal's structure and ground state.", "The gap in r²SCAN is typically 20 to 30% too narrow, by our tests."], "values": {"refractive_index_at_long_wavelengths": 2.03, "electronic_permittivity": 4.11, "refractive_index_at_589_nm": 2.08, "refractive_index_at_589_nm_by_polarisation": {"along a": 2.09, "along b": 2.09, "along c": 2.05}, "birefringence_at_long_wavelengths": 0.038, "birefringence_at_589_nm": 0.042, "abbe_number": 30, "onset_of_direct_absorption_at_1_per_μm_eV": 5.21, "onset_above_band_gap_eV": 0.86, "onset_of_direct_absorption_at_10_per_μm_eV": 5.8, "direct_absorption_at_589_nm_per_μm": 0, "efficiency_of_an_ideal_solar_cell_0.5_μm_thick_by_direct_absorption_percent": 0.0}, "structure": {"cell": {"a": 5.258, "b": 10.355, "c": 13.254}, "sites": [["Rb", "8j", 0.2337, 0.3784, 0], ["Be", "4a", 0, 0, 0.25], ["Be", "8g", 0, 0.2646, 0.25], ["S", "16k", 0.225, 0.1324, 0.1633]], "relaxed_in": "r²SCAN", "starting_structure": "a guess, made by putting other elements into another crystal's structure, and relaxing or resizing it with learned potentials"}, "ground_state": {"method": "r²SCAN", "program": "dft", "energy_above_hull_meV_per_atom": 0, "magnetic_order": "none"}, "notes_on_the_results": {"notes": ["Every transition is moved up by 0.53 eV, which makes the least direct gap 4.38 eV, as in HSE06. The band gap in HSE06 is 4.35 eV, and without phonons nothing is absorbed between the two.", "The transition across r²SCAN's least direct gap, at the zone-boundary point k = (0, 0, 1), is forbidden or nearly so: its Kane energy 2|p|²/m is under 0.01 eV. The first transition at that point whose mean Kane energy is 1 eV or more lies 1.51 eV higher.", "Direct absorption that is under 1 per μm, but can still matter in a thick piece, begins at the least direct gap of 4.38 eV.", "Some polarisation reaches 1 per μm at 5.12 eV, and at 5.34 eV all of them do, a spread of 0.22 eV. By axis, it is first reached at 5.34 eV along a, 5.20 eV along b and 5.12 eV along c.", "Up to 11 eV, the mean ε₂, smoothed by 0.1 eV, has a peak of 9.8 at 7.7 eV.", "The onsets share the error of HSE06's gap. In our tests on crystals other than halides to which it gave 4 to 6 eV, HSE06 missed 14 measured band gaps by 0.4 eV on average, nearly always too narrow, and 28 edges of absorption by as much, either way."]}, "run_times": {"this_property": ["HSE06 single point with band energies (18 atoms, 24 k-points, bands at 2 k-points): 30 s on 16 vCPUs (Intel Xeon).", "r²SCAN single point with independent-particle optics (18 atoms, 72 k-points, 36-point k-mesh for the optics, 118 bands, k·p interpolation between the k-points): 72 s on 4 vCPUs (Intel Xeon).", "r²SCAN single point with independent-particle optics (18 atoms, 72 k-points, 1 k-point for the optics, 37 empty bands): 23 s on 4 vCPUs (Intel Xeon).", "Together these used 14 vCPU-minutes."]}}